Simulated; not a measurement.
{"formula": "Cs3LaPu2Te6", "space_group": "C2/m", "property": "relaxed structure and formation energy", "method": {"name": "r²SCAN+rVV10", "program": "dft", "known_error": "On compounds of Pa to Cm in our tests, with or without rVV10, it missed over 50 measured formation enthalpies by 0.07 to 0.08 eV per atom and 147 volumes by 2.2% on average."}, "notes": ["A learned potential took the relaxation's first steps, and DFT finished it. No distortion of lower symmetry was looked for, except any that an order of spins or orbitals brings, so the crystal may be unstable against one.", "The values with spin–orbit coupling rest on a further run, with no atom moved and the spins started along c. All the others leave it out. With Pa to Cm we haven't tested the coupling's effect on the formation energy against measurement, and it can differ much between functionals and between programs.", "The hull is built from a list of measured and predicted phases of these elements, in the same method. Most of those were relaxed by a learned potential and then loosely by DFT, which in a few left the potential's cell as it was.", "In our tests the cohesive energies of Th to Cm missed by up to 1 eV per atom.", "The density takes Pu's mass number as 244.", "A label such as Cs1 counts that element's sites, in the structure's order.", "The formation energy is relative to bcc Cs, double hcp La, distorted δ-Pu (not its usual form, antiferromagnetic in r²SCAN+rVV10, unlike the real metal) and trigonal Te.", "Our list of phases has no other structure of this formula, so none was compared.", "A partly filled 5f shell has several states in r²SCAN, and a calculation can end in one that is up to 0.1 eV per atom above the lowest, with another gap and another ranking of the magnetic orders.", "The moments on plutonium are the spins alone, without the orbital moment, which opposes the spin and is usually as large or larger. The real moments on plutonium, and their order, may be quite different, or they may vanish. With five 5f electrons plutonium's real moment is about 1 μB at most, and with six it is zero, so a larger spin here doesn't mean a larger real moment.", "Plutonium has no stable isotope, so this crystal is radioactive.", "Its gap is called direct or indirect in the zone of the magnetic cell, which is 4 times as large as the crystal's primitive cell and folds its bands.", "With moments on an open 5f shell, the gap in r²SCAN+rVV10 was typically one to two thirds of HSE06's in our tests, both without spin–orbit coupling, which may narrow them.", "With spin–orbit coupling a gap in r²SCAN+rVV10 is usually too narrow, so it needn't be nearer the real one than the gap without.", "r²SCAN+rVV10 can choose the wrong magnetic order, or give one to a crystal that really has none."], "caution": "Some of these results are doubtful; see the notes after them.", "values": {"formation_energy_eV_per_atom": -1.566, "energy_above_hull_meV_per_atom": 0, "cohesive_energy_eV_per_atom": 3.98, "band_gap_eV": 0.92, "gap_is_direct": false, "least_direct_gap_eV": 0.94, "density_g_per_cm3": 5.97, "volume_Å3_per_atom": 41.52, "magnetic_order": "antiferromagnetic", "kind_of_order_is_decided_in_this_method": true, "net_moment_μB_per_formula_unit": 0.0, "formation_energy_with_spin_orbit_eV_per_atom": -1.545, "band_gap_with_spin_orbit_eV": 0.77, "dimensions_of_bonding": 3, "is_polar": false, "nearest_neighbours_Å": {"Pu–Te": 3.17, "La–Te": 3.23, "Cs–Te": 3.78}, "neighbours": {"Cs1": "6 Te (2 at 3.78 and 4 at 3.82 Å) [CsTe₆ octahedron, angles 75 to 105°]", "Cs2": "6 Te (2 at 3.79, 2 at 3.81 and 2 at 3.82 Å) [CsTe₆ octahedron, angles 75 to 106°]", "La": "6 Te (2 at 3.23 and 4 at 3.24 Å) [LaTe₆ octahedron, angles 86 to 94°]", "Pu": "6 Te at 3.17 Å [PuTe₆ octahedron, angles 85 to 93°]", "Te1": "2 Pu at 3.17 Å, 1 La at 3.23 Å and 3 Cs (1 at 3.78 and 2 at 3.81 Å)", "Te2": "2 Pu at 3.17 Å, 1 La at 3.24 Å and 3 Cs (1 at 3.79 and 2 at 3.82 Å)"}, "lowest_mixture_of_other_formulas": [{"formula": "CsPuTe2", "space_group": "P6_3/mmc", "share_of_atoms": 0.667, "formation_energy_eV_per_atom": -1.468, "structure_is_from": "Alexandria"}, {"formula": "CsLaTe2", "space_group": "R-3m", "share_of_atoms": 0.333, "formation_energy_eV_per_atom": -1.759, "structure_is_by_analogy": true}], "energy_above_that_mixture_meV_per_atom": 0}, "structure": {"cell": {"a": 8.077, "b": 13.983, "c": 9.222, "beta": 106.92}, "sites": [["Cs", "2a", 0, 0, 0], ["Cs", "4g", 0, 0.3355, 0], ["La", "2d", 0, 0.5, 0.5], ["Pu", "4h", 0, 0.1668, 0.5], ["Te", "4i", 0.2252, 0, 0.6941], ["Te", "8j", 0.235, 0.3302, 0.6953]], "relaxed_in": "r²SCAN+rVV10", "before_relaxation": {"source": "a calculated one from the Alexandria database", "space_group": "C2/m", "cell": {"a": 8.12, "b": 14.064, "c": 9.293, "beta": 106.94}, "sites": [["Cs", "2a", 0, 0, 0], ["Cs", "4g", 0, 0.3355, 0], ["La", "2d", 0, 0.5, 0.5], ["Pu", "4h", 0, 0.1669, 0.5], ["Te", "4i", 0.222, 0, 0.6907], ["Te", "8j", 0.2347, 0.3293, 0.6916]]}}, "notes_on_the_results": {"notes": ["Through its 6 Te, La shares edges with 6 Pu. Through its 6 Te, Pu shares edges with 3 La and 3 Pu. That count leaves out Cs.", "Its band edges weren't searched for again with spin–orbit coupling, so its gap with that may be too wide."]}, "run_times": {"relaxation_and_ground_state": ["The learned potential PET-OMat, first guess at the structure, which DFT may not use (12 atoms): 13 s on 4 vCPUs (AMD EPYC).", "r²SCAN+rVV10 single point, 4 runs (12 atoms, spin-polarised): from 2.1 min (3×3×3 k-mesh, light settings) to 5.0 min (3×3×3 k-mesh) on 4 vCPUs (Intel Xeon), summing to 12 min.", "r²SCAN+rVV10 single point, 12 runs (spin-polarised): from 47 s (24 atoms, 12 k-points, light settings) to 12 min (48 atoms, 9 k-points, light settings) on 16 vCPUs, summing to 28 min.", "r²SCAN+rVV10 relaxation, 6 runs (spin-polarised): from 3.7 min (12 atoms, 100 k-points, 2 steps) to 43 min (48 atoms, 12 k-points, 6 steps) on 16 vCPUs (Intel Xeon), summing to 1.7 h.", "r²SCAN+rVV10 relaxation, 2 runs (24 atoms, spin-polarised): 35 min (24 k-points, 7 steps) and 38 min (72 k-points, 2 steps) on 32 vCPUs (Intel Xeon).", "r²SCAN+rVV10 relaxation, with its SCF unconverged, 2 runs (24 atoms, spin-polarised): 7.4 min (24 k-points) and 18 min (72 k-points) on 16 vCPUs (Intel Xeon).", "r²SCAN+rVV10 single point with band energies, 3 runs (48 atoms, spin-polarised): from 11 min (9 k-points, bands at 11 k-points) to 32 min (36 k-points, bands at 36 k-points) on 16 vCPUs (Intel Xeon), summing to 68 min.", "r²SCAN+rVV10+SOC single point with band energies (48 atoms, 9 k-points, bands at 11 k-points): 4.5 h on 16 vCPUs (Intel Xeon).", "Together these used 171 vCPU-hours."]}}